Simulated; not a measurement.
{"formula": "Al10Si2O19", "space_group": "Pm", "property": "effective masses", "method": {"name": "r²SCAN without spin–orbit coupling or phonons, as the bare bands' conductivity masses, averaged over each edge's carriers at 300 K", "program": "The DFT code and BoltzTraP2 26.3.1", "known_error": "We have no test on bands as narrow as its holes', whose masses depend strongly on the functional, and whose real carriers often hop as small polarons, while in our tests the electrons' masses of 12 semiconductors were 8% off HSE06's."}, "notes": ["A carrier's mass is the harmonic mean over directions.", "The distance to the next band is the least at one k-point, among the states within 0.1 eV of the edge.", "Values are capped at 50 mₑ. A heavier mass is only rough, and the interpolation's noise can make it far too light.", "Coordinates of k are in the reciprocal axes of the conventional cell.", "The remaining notes are on the crystal's structure and ground state.", "The gap in r²SCAN is typically 20 to 30% too narrow, by our tests."], "caution": "The crystal's structure or ground state is in some doubt; see the notes after the results.", "structure": {"cell": {"a": 7.392, "b": 2.907, "c": 16.04, "beta": 90.09}, "sites": [["Al", "1a", 0, 0, 0], ["Al", "1a", 0.0256, 0, 0.2399], ["Al", "1a", 0.0871, 0, 0.5488], ["Al", "1a", 0.5062, 0, 0.5267], ["Al", "1a", 0.5989, 0, 0.9764], ["Al", "1a", 0.897, 0, 0.8201], ["Al", "1b", 0.2395, 0.5, 0.3914], ["Al", "1b", 0.2623, 0.5, 0.8842], ["Al", "1b", 0.7388, 0.5, 0.1352], ["Al", "1b", 0.7685, 0.5, 0.6535], ["Si", "1a", 0.3919, 0, 0.6997], ["Si", "1a", 0.4129, 0, 0.2333], ["O", "1a", 0.1238, 0, 0.3416], ["O", "1a", 0.1278, 0, 0.8415], ["O", "1a", 0.229, 0, 0.1821], ["O", "1a", 0.3072, 0, 0.6049], ["O", "1a", 0.3785, 0, 0.4377], ["O", "1a", 0.4217, 0, 0.9029], ["O", "1a", 0.5979, 0, 0.1801], ["O", "1a", 0.6063, 0, 0.6854], ["O", "1a", 0.8134, 0, 0.9234], ["O", "1a", 0.8714, 0, 0.0901], ["O", "1a", 0.912, 0, 0.6215], ["O", "1b", 0.0923, 0.5, 0.4908], ["O", "1b", 0.1272, 0.5, 0.9827], ["O", "1b", 0.3403, 0.5, 0.7435], ["O", "1b", 0.4198, 0.5, 0.2897], ["O", "1b", 0.5917, 0.5, 0.0359], ["O", "1b", 0.6265, 0.5, 0.5494], ["O", "1b", 0.8432, 0.5, 0.765], ["O", "1b", 0.8971, 0.5, 0.2271]], "relaxed_in": "r²SCAN", "starting_structure": "a calculated one from the Materials Project"}, "values": {"electron_mass_mₑ": 0.74, "electron_masses_by_direction_mₑ": {"along b": 0.43, "along a": 0.69, "along c": 3.2}, "electron_density_of_states_mass_mₑ": 0.79, "effective_density_of_conduction_states_at_300_K_per_cm3": 1.8e+19, "conduction_bottom_at": "Γ", "distance_to_the_next_conduction_band_eV": 1.02, "hole_mass_mₑ": 4.8, "hole_masses_by_direction_mₑ": {"along b": 1.6, "along a": "over 50", "along c": "over 50"}, "hole_density_of_states_mass_mₑ": 6.5, "effective_density_of_valence_states_at_300_K_per_cm3": 4.2e+20, "valence_top_at": "zone-boundary point k = (0.5, 0, −0.5)", "distance_to_the_next_valence_band_eV": 0.17}, "ground_state": {"method": "r²SCAN", "program": "dft", "energy_above_hull_meV_per_atom": 88, "magnetic_order": "none"}, "notes_on_the_results": {"notes": ["The valence band comes within 0.02 eV of its top at Γ too.", "Holes, whose edge lies at the zone-boundary point k = (0.5, 0, −0.5): 1.60 mₑ along b, 260 along a and 49000 along c, with a harmonic mean of 4.78. Their band comes within 0.02 eV of that edge at Γ, where the gap counts as direct. Their density-of-states mass, with all bands and valleys, is 6.51 mₑ. At the edge's own wavevector, the next band lies 0.24 eV lower. Among the states within 0.1 eV of the edge, that vertical distance falls to about 0.17 eV.", "The remaining notes are on the crystal's structure and ground state.", "Another structure of this formula, one from the Materials Project in space group Pm too but with its atoms arranged differently, lies 13 meV per atom below the crystal."]}, "run_times": {"this_property": ["r²SCAN single point with band energies, 5 runs (31 atoms, 30 k-points): from 17 s (bands at 52 k-points) to 79 s (bands at 320 k-points) on 16 vCPUs (AMD EPYC), summing to 3.6 min.", "r²SCAN single point with band energies (31 atoms, 30 k-points, bands at 1 k-point): 20 s on 4 vCPUs (AMD EPYC).", "BoltzTraP2, band interpolation and Boltzmann transport (31 atoms, 4 bands, 260 irreducible k-points): 5 s on 4 vCPUs (AMD EPYC).", "Together these used 59 vCPU-minutes."]}}